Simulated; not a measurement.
{"formula": "TaNb6Pt", "space_group": "Amm2", "property": "orbital make-up of the electronic states", "method": {"name": "r²SCAN, with Löwdin's projections of the states", "program": "our DFT code", "known_error": "In our tests on 61 crystals, our DFT code and VASP agreed within 0.05 eV on a centre and 1 point on a share nine times in ten, but another choice of orbitals often changes a share by 10 to 60% of itself, and typically moves a centre by 0.1 eV, or by 0.3 for an early metal's d and 0.7 for a metal's p."}, "notes": ["Our DFT code projects the states on free atoms' orbitals, made orthogonal by Löwdin's method, and our own script averages over energy, so counts and shares are approximate.", "A shell's centre is the mean energy of the middle 80% of its filled states, over all its element's atoms, and its marks are the means around their 10% and 90% points. Its count includes its share of the bonds, so a formally empty shell has one too.", "Energies are from the Fermi level, and states are counted down to −12 eV, or −17 for Ta 5d and Nb 4d. A shell may have gaps between its marks, so its centre is a mean and needn't be a level. Weight in a distant band can pull a mark far out, and the centre too.", "Densities of states are of both spins, and are converged to about 5%, except beside narrow peaks and in dips. Those at the Fermi level are averaged over about 0.1 eV, so beside a steep edge they take in its tail.", "The rest of the states lies in shells that aren't named, such as most elements' outer s, or in no orbital, as between the atoms. Most metals' empty p shells aren't projected on, so their neighbours' counts and shares take in part of that weight.", "These states are calculated without spin–orbit coupling, which would split Pt 5d and Ta 5d."], "caution": "The crystal's structure or ground state is in some doubt; see the notes after the results.", "structure": {"cell": {"a": 4.551, "b": 9.388, "c": 6.537}, "sites": [["Ta", "2a", 0, 0, 0], ["Nb", "2a", 0, 0, 0.4883], ["Nb", "2b", 0.5, 0, 0.2465], ["Nb", "4d", 0, 0.2488, 0.7442], ["Nb", "4e", 0.5, 0.2487, 0.9953], ["Pt", "2b", 0.5, 0, 0.7463]], "relaxed_in": "r²SCAN", "starting_structure": "a calculated one from the Alexandria database"}, "values": {"filled_shells": {"Ta 5d": {"electrons_per_atom": 3.9, "centre_eV": -2.01, "lower_mark_eV": -4.5, "upper_mark_eV": -0.4}, "Nb 4d": {"electrons_per_atom": 4.3, "centre_eV": -1.85, "lower_mark_eV": -4.1, "upper_mark_eV": -0.4}, "Pt 5d": {"electrons_per_atom": 8.7, "centre_eV": -4.38, "lower_mark_eV": -5.0, "upper_mark_eV": -2.3}}, "states_at_the_fermi_level_per_eV_per_atom": 0.58, "mean_states_per_eV_per_atom_in_ranges_from_the_fermi_level": {"−1.5 to 0 eV": 1.21, "−0.3 to 0 eV": 0.9, "0 to 0.3 eV": 0.52, "0 to 1.5 eV": 0.71}, "shares_at_the_fermi_level_percent": {"Nb 4d": 69, "Ta 5d": 10, "Pt 5d": 4, "the rest": 17}, "states_at_the_fermi_level_per_eV_per_atom_of_its_element": {"Ta 5d": 0.45, "Nb 4d": 0.54, "Pt 5d": 0.2}}, "ground_state": {"method": "r²SCAN", "program": "our DFT code", "energy_above_hull_meV_per_atom": 27, "magnetic_order": "none"}, "notes_on_the_results": {"notes": ["Within 1.5 eV of the Fermi level the density of states, per eV and atom and averaged over about 0.1 eV, is highest (1.50) at −0.50 eV. It stays above half of that from −2.12 to −0.08 eV, which reaches beyond those 1.5 eV. Within 1.5 eV of the Fermi level it is lowest (0.51) at +0.15 eV.", "The remaining notes are on the crystal's structure and ground state.", "Another structure of this formula, one from Alexandria in space group Pm-3, lies 7 meV per atom below the crystal."]}, "run_times": {"this_property": ["Our DFT code, r²SCAN single point with density of states (8 atoms, 392 k-points, 2,160-point k-mesh for the density of states): 40 s on 16 vCPUs (AMD EPYC)."]}}